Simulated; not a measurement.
{"formula": "LaRhPdSn2", "space_group": "P2_1/m", "property": "band gap", "method": {"name": "HSE06, without phonons or spin–orbit coupling", "program": "dft", "known_error": "In our tests HSE06 closed several narrow gaps, of up to 0.3 eV, and an optical one of 0.75 eV. A zero can also be false where the real crystal has a lower symmetry."}, "structure": {"cell": {"a": 4.691, "b": 4.651, "c": 10.252, "beta": 91.99}, "sites": [["La", "2e", 0.2392, 0.25, 0.2479], ["Rh", "2e", 0.2643, 0.25, 0.6244], ["Pd", "2e", 0.7971, 0.25, 0.0015], ["Sn", "2e", 0.2844, 0.25, 0.8752], ["Sn", "2e", 0.7548, 0.25, 0.5009]], "relaxed_in": "r²SCAN", "starting_structure": "a calculated one from the Open Quantum Materials Database"}, "values": {"band_gap_eV": 0.0, "band_gap_with_spin_orbit_eV": null}, "ground_state": {"method": "r²SCAN", "program": "dft", "energy_above_hull_meV_per_atom": 0, "band_gap_eV": 0.0, "band_gap_with_spin_orbit_eV": 0.0, "magnetic_order": "none"}, "notes_on_the_results": {"notes": ["HSE06 with spin–orbit coupling wasn't run, since so plain a metal would have no gap with it either."]}, "run_times": {"this_property": ["HSE06 single point with band energies (10 atoms, 64 k-points, bands at 5 k-points): 25 s on 16 vCPUs (AMD EPYC)."]}}